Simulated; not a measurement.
{"formula": "K2NaCuF6", "space_group": "Fm-3m", "property": "lattice thermal conductivity", "of": {"temperature_K": 300}, "method": {"name": "the phonons' Boltzmann equation with three-phonon, four-phonon and isotope scattering but none by spins, and wave-like tunnelling between branches, on forces from r²SCAN", "program": "The DFT code, phono3py 4.13 and FourPhonon 1.3, with our own scripts for the force constants", "known_error": "In our tests near 300 K, some in PBEsol, crystals that were too anharmonic for this method or had imaginary modes came out at 0.3 to 4 times the measured value."}, "notes": ["The crystal is taken as perfectly ordered, and any mixing of its elements on one kind of site, as in a solid solution, would usually lower the conductivity, and greatly if their masses differ widely.", "Wavevectors q are in the reciprocal axes of the conventional cell.", "The remaining notes are on the crystal's structure and ground state.", "r²SCAN can choose the wrong magnetic order, or give one to a crystal that really has none."], "caution": "Some of these results are doubtful; see the notes after them.", "structure": {"cell": {"a": 8.187}, "sites": [["K", "8c", 0.25, 0.25, 0.25], ["Na", "4a", 0, 0, 0], ["Cu", "4b", 0.5, 0.5, 0.5], ["F", "24e", 0.2695, 0, 0]], "relaxed_in": "r²SCAN", "starting_structure": "a calculated one from the Materials Project"}, "values": {"conductivity_W_per_m_K": null}, "ground_state": {"method": "r²SCAN", "program": "dft", "energy_above_hull_meV_per_atom": 0, "magnetic_order": "antiferromagnetic"}, "notes_on_the_results": {"notes": ["The conductivity isn't settled, since at 300 K the calculated widths of its phonons are on average 15.8% of their frequencies, counting none as over 100%, and we trust this perturbation theory only up to 8%. Without four-phonon scattering, whose calculated rates are unsure once they are so high, the mean width would be 7.0%. The fitted force constants give no imaginary phonon.", "The solution itself came to 0.92 W/(m K), as a mean over directions. That and the figures below may be far off, and count as no values. In our tests, crystals that were too anharmonic mostly came out at 0.4 to 0.9 times their measured conductivities, but CuI at 4 times. The force constants were fitted to the forces in 26 randomly displaced supercells, with Born charges found by perturbation theory with PBEsol+U, on the crystal as relaxed in that, with a U of 7 eV on Cu.", "The forces are those of the antiferromagnetic state that was calculated, at 0 K. Its spins then have less symmetry than the crystal, so the fit averages the force constants over their domains, and misses the harmonic forces by 0.6%. Heat that the spins carry is left out, and so is their scattering of phonons. That scattering would lower the lattice's part, above all where the spins are disordered. In our test at 300 K, MnF₂, MnO and MnTe, and NiO and Fe₂O₃ with a U, came out at 0.7 to 1.4 times their measured conductivities, but Cr₂O₃ at 3.4 times.", "The heat capacity is 2.65 MJ/(m³ K). In displacements as large as classical thermal motion's, the cubic forces are 24% of the harmonic ones. The strongest bonds set that figure, which says little of a loosely held atom. Over all the modes, most of which carry little heat, the phonons' widths are on average 15.8% of their frequencies, and would be 7.0% without four-phonon scattering. Four-phonon collisions make 40% of the scattering of those that carry the heat.", "Half of the heat is carried by phonons below 74 cm⁻¹, and nine tenths below 287, in a spectrum that reaches 556 and whose widest gap runs from 320 to 418. Half is carried by free paths of over 2.5 nm, in modes that hold 0.99% of the heat capacity. Half is carried by phonons that are faster than 2.6 km/s, and half by those that live longer than 0.84 ps. These medians follow whichever modes still carry the heat, so more scattering can raise them.", "By frequency, in steps of 50 cm⁻¹ from zero, the shares of the heat are 35, 38, 6, 1, 4, 9 and 2%, with 4% above 350. By branch, counted from the lowest at each wavevector, the first 6 carry 18, 25, 10, 3, 2 and 17%, and the other 24 together 25%.", "These are the 8 modes with the largest shares of the heat on this mesh of 729 wavevectors, each with its number of equivalent wavevectors, its frequency, speed and lifetime, and their joint share: branch 1 at q = (1/9, 1/9, 1/9), ×8, 25 cm⁻¹, 3.2 km/s, 10 ps, 10.9%; branch 2 at q = (1/9, 1/9, 1/9), ×8, 25 cm⁻¹, 3.2 km/s, 10 ps, 10.9%; branch 6 at q = (1/3, 1/9, 1/9), ×24, 75 cm⁻¹, 4.3 km/s, 1.8 ps, 7.3%; branch 2 at q = (2/9, 2/9, 0), ×12, 44 cm⁻¹, 3.1 km/s, 2.9 ps, 3.4%; branch 1 at q = (2/9, 0, 0), ×6, 24 cm⁻¹, 2.6 km/s, 6.6 ps, 3.4%; branch 2 at q = (2/9, 0, 0), ×6, 24 cm⁻¹, 2.6 km/s, 6.6 ps, 3.4%; branch 6 at q = (1/3, 1/3, 1/9), ×24, 91 cm⁻¹, 3.5 km/s, 1.4 ps, 3.3%; branch 6 at q = (2/9, 2/9, 0), ×12, 63 cm⁻¹, 4.5 km/s, 0.76 ps, 1.8%. The modes nearest Γ also stand for the longer waves that the mesh misses, so their shares, and those of the lowest frequencies, depend on the mesh. The four-phonon rates are sampled at random, so the lifetime and share of a mode that is scattered mostly that way can be far off.", "It would be 90% higher without four-phonon scattering, the same with one isotope of each element, and the same by relaxation times, which treat every collision as resisting the flow. The rise without four-phonon scattering is more than those collisions' share suggests, partly since it rests on modes with little other scattering, which are sampled coarsely. Tunnelling between modes gives 37% of it, or 0.34 W/(m K), which is left out of the shares of the heat above. Our own correction for the longest sound waves, which phono3py's mesh samples poorly, gives 9% of the conductivity. In grains of 100 nm, whose walls scatter every phonon, it is 0.86 W/(m K), or 93% as much. That includes 0.34 W/(m K) of tunnelling, which was calculated again with the walls' scattering added to the modes' widths. Of the heat in those grains, tunnelling aside, half is carried below 75 cm⁻¹ and nine tenths below 289, and the lowest three branches carry 48%. Tunnelling isn't calculated again for the mean values without four-phonon scattering and with one isotope of each element, but is held at 0.34 W/(m K).", "By the fitted force constants, the lowest optical mode at Γ is 39 cm⁻¹, with 100% of its kinetic energy on F; and the lowest mode of the waves that double the cell, at X, is 43 cm⁻¹, moving the atoms mostly across the wavevector, with 100% of its kinetic energy on F. Under 40 cm⁻¹ the fit can be off by tens of cm⁻¹, and can hide a weak instability. A mode can be low because its atoms are heavy, so these shares needn't show which atom is held most loosely.", "At 300 K its phonons are strongly damped. Heat then also shifts their frequencies, which is left out, and can change the value by a third or more.", "A separate calculation of its harmonic spectrum, by frozen waves, found no imaginary mode at its own wavevectors.", "The remaining notes are on the crystal's structure and ground state.", "Without a U, the gap in r²SCAN of a compound with moments on an open d shell can be several times too narrow."]}, "run_times": {"this_property": ["Drawing of randomly displaced supercells: 1 s on 4 vCPUs (AMD EPYC).", "r²SCAN single point, 30 runs (spin-polarised): from 18 s (60 atoms, 6 k-points) to 55 s (100 atoms, 2×2×2 k-mesh) on 16 vCPUs (AMD EPYC), summing to 16 min.", "PBEsol+U single point, 2 runs (20 atoms, spin-polarised): 10 s (36 k-points) and 19 s (150 k-points) on 4 vCPUs (AMD EPYC).", "PBEsol+U relaxation (20 atoms, 36 k-points, spin-polarised, 5 steps): 16 s on 4 vCPUs (AMD EPYC).", "PBEsol+U single point with band energies, 3 runs (20 atoms, 150 k-points, spin-polarised): from 7 s (bands at 18 k-points) to 26 s (bands at 55 k-points) on 16 vCPUs (AMD EPYC), summing to 50 s.", "PBEsol+U DFPT permittivity and Born charges with their ground state (20 atoms, 64 k-points, 64-point k-mesh for the field's response in a reduced basis, spin-polarised): 2.8 min on 16 vCPUs (AMD EPYC).", "phono3py and FourPhonon, phonon Boltzmann transport with three-phonon scattering and randomly sampled four-phonon processes, after a fit of force constants to given forces (10 atoms, 729 three-phonon q-points): 45 s on 16 vCPUs (Intel Xeon).", "Together these used 5.4 vCPU-hours."]}}